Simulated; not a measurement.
{"formula": "C3H6AuIN2S", "space_group": "P2_1/c", "property": "Bader charges", "method": {"name": "r²SCAN+rVV10, with Bader's analysis of the density", "program": "our DFT code", "known_error": "In our tests on over 100 crystals, our DFT code's and VASP's mean charges of an element differed by 0.01 e in the median, and by about 0.3 e at most, in perchlorates, where our DFT code's match a calculation with all the electrons."}, "notes": ["Sites are numbered by element in the order of the structure's list, and are given only where an element's atoms differ by 0.05 e or more.", "A Bader charge is not an oxidation state: in a salt it's usually smaller, and in an alloy it also counts how the atoms share the space.", "Our own script averages the atoms' charges, and gives any maximum of the density on a bond between two like atoms of a non-metal or metalloid to those atoms.", "The values leave out spin–orbit coupling.", "The remaining notes are on the crystal's structure and ground state.", "In our tests on compounds of Rh, Ir, Pd, Pt or Au with oxygen or a halogen, the gap in r²SCAN+rVV10 was typically 30 to 50% narrower than HSE06's, which may itself be too wide.", "With spin–orbit coupling a gap in r²SCAN+rVV10 is usually too narrow, so it needn't be nearer the real one than the gap without."], "caution": "The crystal's structure or ground state is in some doubt; see the notes after the results.", "values": {"mean_charges_e": {"Au": 0.03, "C": 0.54, "N": -1.27, "H": 0.2, "S": 0.02, "I": -0.31}, "charges_of_unlike_sites_e": {"Au1": 0.12, "Au2": -0.05, "C1": 0.94, "C2": 0.35, "C3": 0.33, "H1": 0.05, "H2": 0.48, "H3": 0.07, "H4": 0.46, "H5": 0.06, "H6": 0.05}, "mean_basin_volumes_Å3": {"Au": 27.0, "C": 7.7, "N": 13.8, "H": 5.2, "S": 25.1, "I": 46.0}}, "structure": {"cell": {"a": 6.321, "b": 14.105, "c": 8.197, "beta": 100.31}, "sites": [["Au", "2a", 0, 0, 0], ["Au", "2b", 0.5, 0, 0], ["C", "4e", 0.0176, 0.1159, 0.6554], ["C", "4e", 0.128, 0.1618, 0.413], ["C", "4e", 0.2852, 0.0877, 0.5031], ["N", "4e", 0.0111, 0.6798, 0.9657], ["N", "4e", 0.1744, 0.056, 0.6362], ["H", "4e", 0.0339, 0.1344, 0.2974], ["H", "4e", 0.1328, 0.7275, 0.9821], ["H", "4e", 0.2089, 0.2267, 0.3865], ["H", "4e", 0.244, 0.0129, 0.7297], ["H", "4e", 0.3094, 0.0288, 0.4223], ["H", "4e", 0.4408, 0.1189, 0.556], ["S", "4e", 0.1382, 0.6133, 0.6935], ["I", "4e", 0.461, 0.6634, 0.3553]], "relaxed_in": "r²SCAN+rVV10", "starting_structure": "a measured one from the Crystallography Open Database"}, "ground_state": {"method": "r²SCAN+rVV10", "program": "our DFT code", "energy_above_hull_meV_per_atom": 146, "magnetic_order": "none"}, "notes_on_the_results": {"notes": ["The remaining notes are on the crystal's structure and ground state.", "The ground state's band edges weren't searched for again with spin–orbit coupling, so its gap with that may be too wide."]}, "run_times": {"this_property": ["Our DFT code, r²SCAN+rVV10 single point with Bader charges (56 atoms, 60 k-points): 34 s on 16 vCPUs (AMD EPYC)."]}}